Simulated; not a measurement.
{"formula": "Fe3TiSb2(PO4)6", "space_group": "P1", "property": "Mössbauer parameters", "of": {"nucleus": "121Sb"}, "method": {"name": "r²SCAN", "program": "dft", "known_error": "In our tests its isomer shifts missed 16 measured ones by 0.5 mm/s on average, and its quadrupole couplings missed 83 measured ones of various elements, three of them Sb's, by 10% in the median."}, "notes": ["The parameters are for atoms at rest. Velocities are for the γ ray of 37.13 keV. They are calculated without the U, on the structure and in the magnetic order that r²SCAN+U gave. The coupling is eQVzz, for the ground level's tabulated quadrupole moment Q of −543 mb (Stone, IAEA, INDC(NDS)-0833, 2021). A site's number counts its element's sites in the structure's order.", "The hyperfine field rests on the calculated magnetic order, leaves out its orbital and dipolar parts, and isn't given as a value. At Sb in Pd₂MnSb it was 15% too large (Phys. Rev. C 13, OSTI 7362589).", "The isomer shift is against InSb, from the density at the nucleus by a straight line that is fitted to the measured shifts of 16 sites. In our tests that line put InSb itself at +0.47 mm/s, and not at zero. How well it ranks similar crystals hasn't been tested.", "Spin–orbit coupling is left out, which can move the gradients at and beside Sb. In our tests it moved some heavy elements' by next to nothing, and Bi's in Bi₂Se₃ by over half.", "The gradients are those of the magnetic state, whose order, uneven filling of the orbitals or slight distortion can give a site a gradient or an asymmetry that the structure's symmetry forbids.", "The remaining notes are on the crystal's structure and ground state.", "In our tests on oxides, the gap in r²SCAN with a U missed measured ones by 0.5 eV on average, and was about as often too wide as too narrow.", "r²SCAN+U can choose the wrong magnetic order, or give one to a crystal that really has none.", "With a U, an order of the d orbitals can distort a crystal far more than it really does."], "caution": "Some of these results are doubtful; see the notes after them.", "structure": {"cell": {"a": 8.606, "b": 8.608, "c": 8.895, "alpha": 61.13, "beta": 61.55, "gamma": 60.01}, "sites": [["Fe", "1a", 0, 0, 0], ["Fe", "1a", 0.1929, 0.198, 0.4129], ["Fe", "1a", 0.7012, 0.7011, 0.8985], ["Ti", "1a", 0.4992, 0.5012, 0.4983], ["Sb", "1a", 0.3283, 0.3375, 0.9988], ["Sb", "1a", 0.8405, 0.8423, 0.4776], ["P", "1a", 0.104, 0.4032, 0.6872], ["P", "1a", 0.3211, 0.8962, 0.1817], ["P", "1a", 0.4036, 0.8091, 0.6832], ["P", "1a", 0.598, 0.32, 0.1882], ["P", "1a", 0.8081, 0.1045, 0.6872], ["P", "1a", 0.8918, 0.6, 0.1887], ["O", "1a", 0.0795, 0.2456, 0.8619], ["O", "1a", 0.091, 0.4326, 0.193], ["O", "1a", 0.1386, 0.3677, 0.5196], ["O", "1a", 0.141, 0.8995, 0.1885], ["O", "1a", 0.2486, 0.8189, 0.8577], ["O", "1a", 0.26, 0.4652, 0.6557], ["O", "1a", 0.2831, 0.095, 0.188], ["O", "1a", 0.3672, 0.9762, 0.5146], ["O", "1a", 0.3779, 0.7476, 0.3489], ["O", "1a", 0.4311, 0.2871, 0.1882], ["O", "1a", 0.4637, 0.6223, 0.6537], ["O", "1a", 0.4828, 0.8787, 0.0076], ["O", "1a", 0.5195, 0.3764, 0.3556], ["O", "1a", 0.5887, 0.8067, 0.6848], ["O", "1a", 0.6204, 0.2624, 0.6606], ["O", "1a", 0.6339, 0.4811, 0.0137], ["O", "1a", 0.7452, 0.5204, 0.3502], ["O", "1a", 0.7646, 0.1368, 0.2012], ["O", "1a", 0.8033, 0.9214, 0.6905], ["O", "1a", 0.8244, 0.0744, 0.8606], ["O", "1a", 0.8771, 0.6374, 0.0095], ["O", "1a", 0.8927, 0.766, 0.2052], ["O", "1a", 0.919, 0.5866, 0.6904], ["O", "1a", 0.9729, 0.1413, 0.5179]], "relaxed_in": "r²SCAN+U (U = 2.5 eV on Fe and 1.4 eV on Ti)", "starting_structure": "a calculated one from the Materials Project"}, "values": {"sites": {"Sb1": {"isomer_shift_mm_per_s": -6.87, "quadrupole_coupling_mm_per_s": 14.15, "Vzz_1e21_V_per_m2": -32.3, "asymmetry": 0.02, "Vzz_axis": "at 45° to its shortest bond (to O)", "contact_hyperfine_field_T": null}, "Sb2": {"isomer_shift_mm_per_s": -9.74, "quadrupole_coupling_mm_per_s": 8.0, "Vzz_1e21_V_per_m2": -18.2, "asymmetry": 0.02, "Vzz_axis": "at 38° to its shortest bond (to O)", "contact_hyperfine_field_T": null}}, "mean_isomer_shift_mm_per_s": -8.31}, "ground_state": {"method": "r²SCAN+U", "program": "dft", "energy_above_hull_meV_per_atom": 52, "magnetic_order": "ferrimagnetic"}, "notes_on_the_results": {"notes": ["At Sb1 the calculation gives a contact hyperfine field of −0.3 T, counted as positive along the crystal's net spin moment.", "At Sb2 the calculation gives a contact hyperfine field of −2.6 T, counted as positive along the crystal's net spin moment.", "By Löwdin's projections, Sb1's valence shell holds 1.81 s and 1.57 p electrons, of which the p orbital along the axis of Vzz holds 0.70 electrons, and the two across it 0.44 each on average; Sb2's valence shell holds 1.89 s and 1.50 p electrons, of which the p orbital along the axis of Vzz holds 0.59 electrons, and the two across it 0.45 each on average. These counts move charge from anions to cations, so they compare only between sites with like neighbours, and to about 0.03 electron. In our tests such counts followed large changes of a gradient, but not always those of about 10%. In a few test crystals an s electron was worth about −19 mm/s of shift, and a p electron +1.", "By the DFT code in r²SCAN the crystal is a metal, with moments of up to 3.82 μB, so these values are of another state than the DFT code's in r²SCAN+U.", "The remaining notes are on the crystal's structure and ground state.", "The crystal's relaxation began in space group R3 with 36 atoms in the primitive cell, and didn't keep that symmetry.", "The electrons with a U may settle in several states, and this is the lowest that a search found in this cell."]}, "run_times": {"this_property": ["r²SCAN single point, 3 runs (36 atoms, spin-polarised): from 85 s (3×3×3 k-mesh) to 11 min (6×6×6 k-mesh) on 16 vCPUs (AMD EPYC), summing to 23 min.", "r²SCAN single point with electric field gradients, 2 runs (36 atoms, spin-polarised): 7.8 min (5×5×5 k-mesh) and 9.8 min (6×6×6 k-mesh) on 16 vCPUs (AMD EPYC).", "Together these used 11 vCPU-hours."]}}